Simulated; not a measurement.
{"material": "amorphous Co₇₁B₁₅Hf₁₄", "nominal_atomic_percent": {"B": 15.0, "Co": 71.0, "Hf": 14.0}, "how_its_cells_were_made": "The learned potential PET-OMat-S 1.0 cooled 4 melts of about 100 atoms (starting temperature 3800 to 4200 K) at 100 to 110 K/ps, with its pressure corrected to DFT's, to 45% of their starting temperature, and then to 300 K in a few ps. VASP, in r²SCAN at one k-point, with collinear spin from a ferromagnetic start, then relaxed each glass's atoms and volume at 0 K. So fast a quench leaves more disorder than a real glass has, and the composition may really crystallise or unmix.", "cell": "Number 4 of 4. One cell's values scatter about the glass's.", "atoms_in_the_cell": {"B": 15, "Co": 71, "Hf": 14}, "structure": {"method": "A learned potential's quench, relaxed in r²SCAN by VASP.", "cubic_cell_side_angstrom": 10.458, "positions_angstrom": {"B": [[2.66, 6.46, 4.8], [1.45, 0.6, 4.21], [1.47, 4.49, 2.74], [8.89, 8.56, 0.1], [9.45, 5.02, 0.81], [3.91, 5.62, 1.28], [3.09, 2.49, 0.98], [1.46, 0.16, 7.29], [4.67, 5.3, 2.86], [6.71, 2.19, 6.91], [10.15, 6.51, 4.47], [1.72, 2.89, 2.06], [6.16, 0.11, 4.68], [0.42, 1.68, 2.34], [2.55, 5.08, 9.38]], "Co": [[8.35, 3.65, 6.77], [6.26, 4.08, 5.8], [5.9, 8.37, 2.26], [5.07, 8.98, 5.71], [5.85, 6.71, 5.73], [3.49, 7.43, 6.32], [3.86, 9.65, 7.68], [8.07, 1.69, 8.6], [1.54, 0.33, 9.21], [8.07, 9.47, 1.83], [0.19, 6.04, 2.34], [7.23, 1.88, 4.97], [3.38, 6.87, 8.63], [10.23, 3.57, 1.89], [7.34, 5.8, 7.34], [9.68, 6.68, 10.32], [1.16, 5.24, 4.54], [6.09, 7.94, 7.75], [1.07, 7.35, 5.86], [4.28, 10.12, 3.8], [5.19, 0.92, 6.22], [6.76, 3.73, 8.54], [6.5, 0.56, 2.8], [5.1, 8.94, 9.47], [2.79, 3.08, 9.21], [4.44, 7.47, 0.66], [1.17, 1.53, 5.96], [3.42, 0.79, 10.38], [2.45, 1.03, 2.5], [9.83, 1.75, 4.3], [1.55, 9.92, 1.02], [6.95, 8.51, 4.27], [5.94, 5.81, 1.36], [8.32, 10.38, 4.18], [10.43, 10.32, 2.93], [3.02, 1.46, 7.54], [2.77, 5.98, 2.83], [1.16, 2.12, 0.34], [4.74, 1.55, 1.73], [1.58, 8.68, 7.71], [7.63, 5.36, 10.1], [9.93, 5.69, 6.44], [3.53, 3.56, 2.8], [3.83, 9.5, 1.61], [8.49, 1.87, 2.45], [0.32, 8.78, 9.7], [4.46, 7.39, 3.88], [9.32, 4.96, 8.51], [4.13, 4.96, 4.88], [0.08, 3.52, 5.98], [10.33, 8.43, 1.54], [8.98, 3.17, 10.26], [2.43, 4.4, 0.85], [2.69, 9.94, 5.66], [9.05, 1.49, 6.41], [4.61, 3.2, 7.31], [6.97, 7.82, 0.06], [7.01, 1.88, 0.54], [2.84, 8.91, 9.81], [4.87, 5.45, 7.41], [5.91, 10.16, 0.71], [6.46, 5.77, 3.74], [7.58, 9.88, 9.46], [5.65, 6.24, 9.36], [0.59, 4.52, 9.93], [9.86, 10.34, 8.09], [9.48, 8.22, 3.79], [1.28, 2.89, 3.96], [7.76, 4.16, 1.65], [0.95, 6.48, 8.44], [8.19, 6.81, 5.29]], "Hf": [[9.58, 0.57, 0.31], [3.49, 2.12, 4.94], [0.24, 2.44, 8.32], [7.31, 10.05, 6.8], [6.04, 3.24, 3.22], [8.21, 6.81, 2.14], [1.83, 6.92, 0.5], [2.28, 4.68, 6.95], [10.36, 9.69, 5.65], [1.83, 8.47, 3.47], [8.87, 4.31, 4.15], [8.89, 7.71, 8.13], [4.98, 3.81, 0.06], [5.5, 1.17, 8.87]]}}, "density": {"method": "The volume that VASP's r²SCAN gave after the learned potential's quench.", "known_error": "Against 31 measured amorphous metals it was 3% high on average, and its root-mean-square error in a change was 9%.", "g_per_cm3": 9.94}}